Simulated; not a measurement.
{"material": "amorphous Zn₃₁Mg₃₀In₂₉Ga₁₀ oxide", "nominal_atomic_percent": {"Ga": 4.56, "In": 13.21, "Mg": 13.67, "O": 54.44, "Zn": 14.12}, "how_its_cells_were_made": "The learned potential PET-MAD-S 1.6 cooled 6 melts of about 101 atoms (starting temperature 3000 to 3400 K) at 67 to 200 K/ps, with its pressure corrected to DFT's, to 45% of their starting temperature, and then to 300 K in a few ps. VASP, in r²SCAN+rVV10 without spin, then relaxed each glass's atoms and volume at 0 K. Springs kept the hot anions from pairing. So fast a quench leaves more disorder than a real glass has, and the composition may really crystallise or unmix.", "cell": "Number 1 of 6. One cell's values scatter about the glass's.", "atoms_in_the_cell": {"Ga": 5, "In": 13, "Mg": 14, "O": 55, "Zn": 14}, "structure": {"method": "A learned potential's quench, last relaxed in r²SCAN+rVV10 by our DFT code.", "cubic_cell_side_angstrom": 10.665, "positions_angstrom": {"Ga": [[0.56, 8.22, 10.47], [2.58, 9.75, 1.02], [1.19, 6.61, 2.28], [6.87, 1.08, 7.45], [5.72, 2.88, 2.19]], "In": [[7.49, 3.07, 9.95], [7.27, 3.59, 5.05], [9.34, 8.54, 3.09], [9.5, 8.68, 7.34], [8.12, 8.89, 10.46], [1.48, 10.46, 4.07], [4.96, 0.1, 9.71], [6.49, 8.79, 7.21], [9.1, 6.04, 0.08], [4.94, 3.69, 7.18], [1.84, 2.78, 9.06], [5.64, 5.83, 9.77], [9.87, 5.92, 4.95]], "Mg": [[0.14, 6.15, 8.36], [4.3, 5.35, 1.8], [3.37, 7.83, 8.97], [2.96, 4.55, 4.19], [1.84, 4.73, 6.42], [9.56, 0.65, 9.15], [7.63, 5.62, 7.32], [3.7, 7.7, 3.63], [0.11, 3.63, 0.68], [2.75, 2.28, 1.66], [9.73, 0.63, 5.75], [2.59, 1.74, 6.07], [5.03, 8.22, 1.04], [3.86, 9.67, 6.1]], "O": [[8.83, 4.53, 6.11], [7.45, 9.57, 3.14], [7.0, 4.06, 3.04], [6.04, 5.13, 6.01], [8.48, 2.07, 8.24], [10.15, 9.93, 4.35], [6.26, 9.65, 0.38], [1.57, 8.2, 1.38], [7.11, 6.81, 0.33], [8.17, 6.78, 3.73], [4.02, 6.54, 0.17], [2.15, 3.64, 0.34], [7.96, 7.47, 6.68], [1.08, 10.0, 10.22], [5.29, 10.42, 7.56], [5.55, 4.2, 0.65], [5.94, 1.29, 3.25], [3.44, 0.5, 4.88], [7.12, 2.06, 1.13], [6.56, 4.45, 8.58], [9.53, 7.97, 1.09], [1.81, 0.49, 2.04], [2.81, 6.03, 2.86], [7.78, 10.65, 6.15], [0.09, 7.01, 6.6], [3.98, 3.49, 2.73], [10.54, 2.48, 2.22], [0.42, 5.62, 0.91], [0.09, 2.08, 9.99], [7.92, 9.74, 8.58], [1.63, 6.94, 9.38], [3.0, 6.16, 5.74], [9.81, 7.81, 9.28], [2.65, 1.26, 7.97], [3.95, 9.29, 2.34], [4.04, 1.41, 0.48], [9.08, 5.3, 8.77], [8.79, 4.07, 0.64], [9.01, 0.09, 0.43], [5.4, 6.92, 2.67], [0.78, 4.24, 7.93], [6.17, 2.3, 6.24], [2.46, 8.76, 4.66], [0.82, 1.48, 5.27], [10.46, 10.48, 7.51], [5.25, 8.33, 5.38], [3.72, 9.22, 10.29], [3.68, 4.13, 8.81], [2.67, 8.87, 7.46], [5.19, 7.24, 8.18], [0.18, 7.17, 3.65], [0.84, 4.5, 4.67], [5.94, 1.84, 9.05], [3.26, 3.51, 5.9], [8.69, 2.11, 4.35]], "Zn": [[7.21, 0.2, 1.6], [2.34, 5.49, 10.43], [7.35, 0.53, 4.36], [6.58, 7.96, 4.02], [1.8, 7.71, 6.08], [0.03, 2.82, 4.13], [9.59, 3.62, 7.78], [7.07, 5.9, 2.32], [1.64, 10.28, 8.31], [4.77, 6.56, 6.28], [4.49, 2.99, 10.16], [0.07, 0.81, 0.98], [4.49, 0.12, 3.35], [8.58, 2.82, 2.29]]}}, "density": {"method": "The volume that VASP's r²SCAN+rVV10 gave after the learned potential's quench.", "known_error": "It was 4% from the measured density (root mean square) in 45 oxide glasses and dense films.", "g_per_cm3": 5.44}, "thermal_conductivity": {"method": "Calculated by the harmonic theory of Allen and Feldman, in r²SCAN+rVV10 without spin, by our plane-wave PAW DFT code. That relaxed the cell's atoms again at its volume, to 0.003 eV/Å, and found its force constants by perturbation theory, at 500 eV and Γ. They were interpolated to 4×4×4 wavevectors, with the long-ranged forces of the Born charges. A mode's diffusivity sums its couplings to the others by the heat flux, and we gave that sum's delta function a Gaussian's standard deviation of 1.1 meV, which is four spacings of the lower half of the modes. The modes have Bose–Einstein statistics, and the structure is frozen at every temperature. Anharmonicity, the long free paths of sound waves, any electrons' heat and a film's interfaces are left out.", "known_error": "It usually reads low, and it failed its check on films. For about 55 bulk oxide glasses at room temperature, it gave a median 0.8 of the measured value, and 0.65 to 1.1 for eight in ten. About a quarter of those were measured as diffusivities, which we multiplied by our own heat capacities. For 19 oxide and nitride films the median was 0.8 too, but that range was 0.5 to 1.6, and it predicted the changes between one laboratory's films no better than assuming none. In–Zn and In–Ga–Zn oxides read 0.45 to 0.75, and no oxide of Hf or Zr could be checked. Other temperatures are nearly unchecked, and the cold values can be much lower still, as Si₃N₄'s was at 100 K.", "at_300_k_w_per_m_k": 0.914, "along_x_y_and_z_at_300_k_w_per_m_k": [0.962, 0.958, 0.823], "by_temperature_w_per_m_k": {"100 K": 0.49, "150 K": 0.661, "200 K": 0.779, "250 K": 0.86, "300 K": 0.914, "400 K": 0.98, "500 K": 1.01, "600 K": 1.04}}, "dielectric_response": {"method": "Perturbation theory in r²SCAN+rVV10 by our DFT code, on a shifted 2×2×2 mesh, with the ions' part from the harmonic modes at Γ. One soft mode can dominate that part in a cell.", "known_error": "These weren't themselves checked against measurements. In 356 oxide cells both constants were a median 2% above those of a method in VASP, whose static constant erred by about 25% against measured oxides. That one was 1.6 to 1.8 times too high for five of nine films with much La or Zr, and only 0.4 to 0.6 of the four highest measured constants, those of Nb₂O₅, SrTa₂O₆, LaLuO₃ and a bismuth borate.", "electronic_dielectric_constant": 3.94, "static_dielectric_constant": 13.8, "mean_born_charges_e": {"Ga": 2.99, "In": 3.09, "Mg": 2.04, "O": -2.05, "Zn": 2.08}}, "notes_on_the_results": {"remarks": ["1 of the 6 melts showed Bragg peaks at first, and ended amorphous only when cooled again, faster."]}, "run_times": ["r²SCAN+rVV10 relaxation, perturbation theory with a field and Allen–Feldman sums in our DFT code (101 atoms): 525 s on 16 vCPUs (AMD EPYC)."]}